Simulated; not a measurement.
{"material": "amorphous HfSiO₄", "defect": "Mo in place of Si", "method": "These results are calculated by density functional theory, in the hybrid HSE06 unless a key names another functional. The film is modelled by 6 periodic cells, with no surface, which were chosen from 8 for a low energy, a wide gap and few dangling bonds. First the learned potential PET-MAD-S 1.6 quenched them from the melt at about 70 K/ps, with springs to keep hot anions from pairing. r²SCAN then aged each by keeping whichever of over 100 local disturbances lowered it, and r²SCAN+rVV10 relaxed it to zero stress. Plain r²SCAN then relaxed its atoms once more. Each site is a random Si atom of a cell. The film only relaxes about the defect, and isn't melted or annealed with it, so an impurity that was there during growth may be bonded otherwise. Our plane-wave PAW DFT code relaxed each charge at fixed volume and spin, first in r²SCAN (500 eV) from distorted starts and from the neighbouring charges' structures, and then in HSE06 (450 eV) from the best of those, at Γ. Spin–orbit coupling and zero-point motion are left out. Charged cells have Kumagai and Oba's correction, and vertical levels that of Gake et al., both in our own code, with the film's dielectric constants from perturbation theory in r²SCAN, at Γ in one to three of its cells.", "known_error": "In our tests, mostly on vacancies, H and main-group guests in oxides and nitrides, a site's thermodynamic level in HSE06 moved by 0.05 eV in VASP at the same structures (root mean square), by 0.2 in a cell four times as large, and by 0.2 with 60% more starts, which moved a mean of six sites by 0.1. Most hardly moved, and a few by 1 eV or more. Those starts moved HSE06's vertical levels by 0.4 eV, and formation energies in both HSE06 and r²SCAN by 0.2, apart from two sites in Si₃N₄. Where we compared them, HSE06's gaps of such cells lay from about 1.5 eV under measured ones (SiO₂ and AlN) to about 1 over (Nb₂O₅), so whether a level near an edge is in a real film's gap isn't settled.", "check_against_measurements": "In HSE06, eleven vertical levels in amorphous oxides were 0.9 eV from measured absorption, photoemission and detrapping energies (root mean square), which misses our bar of 0.6, though an absorption also has the attraction that these leave out. The error in a change was 1.2 eV, against 2.1 for predicting none. HSE06's thermodynamic levels in two silicate glasses failed against redox potentials in melts: under 80% of pairs were in order, and changes were worse than predicting none. A melt compensates each charge and these cells don't, and the errors follow the defect's charge, by about 1 eV for each unit.", "definitions": "A level is the Fermi level at which two relaxed charges are equal in energy, whatever barrier lies between them. A vertical level keeps the atoms of its first charge, and has no attraction between electron and hole. Each method's edges are its own highest filled and lowest empty levels of the same cell with nothing added. They can be tail states, and they and the film's own traps can lie on the miscoordinated atoms that a fast quench leaves. U is the level at which a charge gains an electron less that at which it loses one. It is given only at sites where every carrier is on or beside the defect, and the spin on the Mo changes in both steps with no bond between anions made or broken, so its mean needn't be the difference of the mean levels. A carrier counts as spread if under about half of it lies in a sphere of 15 atoms' volume. So small a cell can't hold a shallow, hydrogen-like state. A state with no unpaired electron is spin-restricted. Each method has its own state of each charge, which is the lowest that it found, except that one with a spread carrier has to be 0.7 eV lower to count, and one with a carrier trapped elsewhere 0.5 eV. Charges that weren't tried can be lower, as the film itself can trap further carriers. A bond is any contact within 0.45 Å of the covalent radii's sum that no third atom bridges at over 80°. Formation energies have the Fermi level at the method's own valence edge, and exchange atoms with bcc Mo and Si. They leave out what the glass itself gained, where undoing the defect shows a gain. If the Mo held all the change, its formal valence would be the charge plus 4. An atom's spin or share is that in its Voronoi cell.", "charges_tried": ["+2", "+1", "0", "−1"], "site": "3 of 6", "place_angstrom": [10.4, 6.05, 4.17], "bonds_of_the_Si_that_was_there_in_r2scan": "O at 1.59, O at 1.63, O at 1.64, O at 1.64 Å", "the_host_cells_atoms_by_number_of_bonds_in_r2scan": {"Hf": {"5": 3, "6": 9, "7": 6}, "O": {"2": 35, "3": 35, "4": 2}, "Si": {"4": 18}}, "structure_before_relaxing_made_from_the_r2scan_host": {"lattice_angstrom": [[11.518, -0.113, 0.34], [-0.113, 11.461, 0.199], [0.34, 0.199, 11.289]], "positions_angstrom": {"Hf1": [7.66, 9.2, 2.18], "Hf2": [6.88, 6.23, 3.73], "Hf3": [9.66, 10.24, 7.6], "Hf4": [7.88, 3.55, 4.8], "Hf5": [10.28, 5.76, 9.98], "Hf6": [1.87, 8.16, 2.47], "Hf7": [10.61, 1.58, 5.61], "Hf8": [9.3, 8.92, 10.45], "Hf9": [7.27, 6.75, 11.38], "Hf10": [7.3, 0.22, 5.04], "Hf11": [2.53, 3.62, 5.85], "Hf12": [1.2, 1.51, 1.29], "Hf13": [2.42, 6.29, 8.42], "Hf14": [11.29, 7.45, 7.28], "Hf15": [5.84, 5.38, 6.86], "Hf16": [1.48, 0.86, 7.5], "Hf17": [9.59, 0.59, 2.69], "Hf18": [4.98, 1.98, 6.75], "O19": [6.54, 9.59, 6.0], "O20": [5.34, 0.03, 6.17], "O21": [5.98, 5.49, 8.83], "O22": [7.21, 1.67, 10.68], "O23": [5.86, 9.75, 2.57], "O24": [10.62, 7.07, 11.47], "O25": [10.53, 7.1, 2.91], "O26": [0.44, 6.56, 8.76], "O27": [6.72, 6.99, 5.91], "O28": [11.37, 9.42, 6.47], "O29": [9.76, 3.47, 5.84], "O30": [6.53, 2.09, 5.36], "O31": [7.47, 4.14, 2.76], "O32": [2.27, 10.68, 8.38], "O33": [4.5, 3.94, 6.6], "O34": [4.78, 9.69, 8.24], "O35": [9.92, 5.5, 7.9], "O36": [4.1, 11.14, 3.84], "O37": [10.92, 6.75, 5.5], "O38": [9.6, 9.0, 1.24], "O39": [0.94, 3.48, 1.36], "O40": [8.79, 10.44, 9.35], "O41": [4.07, 6.64, 6.83], "O42": [8.59, 7.06, 9.86], "O43": [3.47, 5.2, 9.66], "O44": [3.64, 10.18, 10.57], "O45": [4.86, 0.98, 9.79], "O46": [3.94, 9.11, 5.83], "O47": [4.98, 6.28, 3.23], "O48": [0.95, 9.36, 3.75], "O49": [2.9, 8.11, 9.14], "O50": [2.88, 7.24, 4.4], "O51": [5.47, 6.03, 11.29], "O52": [6.28, 4.71, 4.91], "O53": [9.72, 2.86, 8.24], "O54": [4.51, 0.02, 1.01], "O55": [0.67, 8.42, 0.95], "O56": [7.76, 8.18, 4.07], "O57": [0.88, 2.35, 5.79], "O58": [3.36, 9.27, 2.07], "O59": [7.47, 6.99, 1.95], "O60": [11.11, 0.34, 1.5], "O61": [1.78, 7.71, 6.72], "O62": [3.01, 4.6, 4.2], "O63": [3.63, 1.87, 4.95], "O64": [3.06, 2.02, 7.4], "O65": [8.87, 5.54, 4.36], "O66": [5.37, 3.51, 10.48], "O67": [1.83, 4.95, 7.04], "O68": [8.08, 4.77, 0.2], "O69": [8.18, 10.69, 3.71], "O70": [2.5, 6.3, 2.16], "O71": [0.56, 1.94, 8.87], "O72": [9.82, 1.42, 10.4], "O73": [8.67, 0.18, 6.36], "O74": [10.49, 8.63, 8.75], "O75": [10.81, 3.91, 10.33], "O76": [2.63, 1.03, 11.13], "O77": [8.84, 8.62, 6.59], "O78": [10.95, 2.26, 3.45], "O79": [10.83, 11.32, 4.65], "O80": [7.52, 8.84, 11.43], "O81": [8.19, 11.25, 1.25], "O82": [11.07, 0.33, 7.19], "O83": [8.67, 1.66, 4.22], "O84": [1.79, 11.28, 5.4], "O85": [9.98, 4.26, 1.9], "O86": [8.54, 2.22, 1.32], "O87": [6.26, 2.34, 8.23], "O88": [11.47, 4.84, 3.86], "O89": [7.74, 4.32, 6.9], "O90": [2.12, 1.01, 2.9], "Si91": [3.19, 7.68, 5.93], "Si92": [7.57, 8.34, 5.68], "Si93": [11.27, 3.71, 2.73], "Si94": [9.3, 4.13, 7.3], "Si95": [10.69, 7.78, 1.45], "Si96": [8.47, 3.89, 1.51], "Si97": [5.95, 2.17, 9.79], "Si98": [3.33, 9.64, 9.08], "Si99": [4.42, 10.41, 2.42], "Si100": [5.05, 9.92, 6.68], "Si101": [5.02, 5.05, 10.07], "Si102": [3.41, 5.94, 3.43], "Si103": [0.46, 10.37, 4.87], "Si104": [4.0, 0.22, 10.91], "Si105": [8.57, 1.3, 11.39], "Si106": [2.99, 0.63, 4.18], "Si107": [10.66, 2.5, 9.55], "Mo108": [10.4, 6.05, 4.17]}}, "gap_in_hse06_ev": 6.04, "gap_in_r2scan_ev": 4.88, "levels": [{"charges": "+2/+1", "above_valence_edge_in_hse06_ev": 2.03, "below_conduction_edge_in_hse06_ev": 4.0, "above_valence_edge_in_r2scan_ev": 1.47}, {"charges": "+1/0", "above_valence_edge_in_hse06_ev": 3.16, "below_conduction_edge_in_hse06_ev": 2.88, "above_valence_edge_in_r2scan_ev": 2.53}, {"charges": "0/−1", "above_valence_edge_in_hse06_ev": 4.67, "below_conduction_edge_in_hse06_ev": 1.37, "above_valence_edge_in_r2scan_ev": 3.94}], "vertical_levels": [{"from_charge": "+2", "to_charge": "+1", "above_valence_edge_in_hse06_ev": 3.41, "below_conduction_edge_in_hse06_ev": 2.63}, {"from_charge": "+1", "to_charge": "+2", "above_valence_edge_in_hse06_ev": 0.79, "below_conduction_edge_in_hse06_ev": 5.25}, {"from_charge": "+1", "to_charge": "0", "above_valence_edge_in_hse06_ev": 4.34, "below_conduction_edge_in_hse06_ev": 1.7}, {"from_charge": "0", "to_charge": "+1", "above_valence_edge_in_hse06_ev": 2.0, "below_conduction_edge_in_hse06_ev": 4.03}, {"from_charge": "0", "to_charge": "−1", "above_valence_edge_in_hse06_ev": 6.04, "below_conduction_edge_in_hse06_ev": 0.0, "notes_on_hse06": ["Here it lies within the conduction band."]}, {"from_charge": "−1", "to_charge": "0", "above_valence_edge_in_hse06_ev": 3.26, "below_conduction_edge_in_hse06_ev": 2.77}], "u_by_charge_in_hse06_ev": {"+1": 1.13, "0": 1.51}, "states_in_hse06": [{"charge": "+2", "unpaired_electrons": 0, "lowest_of_the_charges_tried_at_fermi_levels": "below 2.03 eV", "formation_energy_in_r2scan_ev": 0.39, "correction_included_in_hse06_ev": 1.05, "bonds_of_the_added_Mo": "O at 1.71, O at 1.73, O at 1.79, O at 1.81, O at 2.42 Å", "unpaired_electrons_tried_in_either_method": [0], "starts": {"HSE06": 1, "r²SCAN": 7}, "largest_force_ev_per_angstrom": 0.042, "relaxed_positions_of_atoms_that_moved_over_0.15_angstrom": {"Hf2": [6.66, 6.23, 3.68], "Hf3": [9.58, 10.26, 7.42], "Hf4": [7.7, 3.44, 4.77], "Hf6": [1.96, 8.3, 2.4], "Hf8": [9.13, 9.09, 10.29], "Hf12": [1.28, 1.41, 1.19], "Hf18": [4.98, 1.9, 6.89], "O22": [7.18, 1.76, 10.81], "O23": [6.01, 10.0, 2.66], "O24": [10.83, 6.94, 11.46], "O25": [10.57, 7.27, 2.75], "O29": [9.67, 3.49, 5.68], "O37": [11.05, 6.75, 5.41], "O38": [9.61, 9.01, 1.0], "O39": [0.76, 3.34, 1.25], "O40": [8.52, 10.42, 9.06], "O47": [4.81, 6.28, 3.16], "O53": [9.87, 2.81, 8.0], "O55": [0.75, 8.58, 0.86], "O58": [3.58, 9.23, 2.11], "O68": [8.18, 4.94, 0.23], "O69": [8.38, 10.54, 3.73], "O70": [2.29, 6.34, 2.23], "O72": [9.71, 1.43, 10.26], "O73": [8.72, 0.28, 6.15], "O74": [10.49, 8.8, 8.73], "O75": [10.68, 3.91, 10.21], "O76": [2.65, 0.91, 11.01], "O77": [8.9, 8.48, 6.49], "O78": [10.78, 2.25, 3.54], "O81": [8.26, 11.39, 1.29], "O83": [8.29, 1.64, 3.87], "O85": [9.95, 4.46, 2.2], "O86": [8.7, 2.43, 1.22], "O88": [11.68, 4.68, 3.87], "Si93": [11.24, 3.56, 2.72], "Si95": [10.8, 7.9, 1.19], "Si102": [3.25, 5.95, 3.46], "Mo108": [10.45, 6.0, 4.0]}}, {"charge": "+1", "unpaired_electrons": 1, "carriers": "on or beside the defect", "lowest_of_the_charges_tried_at_fermi_levels": "above 2.03 eV and below 3.16 eV", "formation_energy_in_r2scan_ev": 1.87, "correction_included_in_hse06_ev": 0.35, "bonds_of_the_added_Mo": "O at 1.78, O at 1.78, O at 1.85, O at 1.88, O at 2.38 Å", "atoms_with_most_spin": [{"atom": "Mo108", "spin": 0.73}, {"atom": "O37", "spin": 0.12, "from_the_added_atom_angstrom": 1.8, "bonds": "Mo at 1.78, Hf at 2.00 Å"}], "unpaired_electrons_tried_in_either_method": [1], "starts": {"HSE06": 1, "r²SCAN": 7}, "largest_force_ev_per_angstrom": 0.01, "relaxed_positions_of_atoms_that_moved_over_0.15_angstrom": {"Hf2": [6.74, 6.25, 3.73], "Hf12": [1.24, 1.37, 1.2], "O22": [7.23, 1.82, 10.76], "O24": [10.69, 7.2, 11.34], "O25": [10.86, 7.21, 2.74], "O39": [0.81, 3.32, 1.18], "O53": [9.82, 2.83, 8.09], "O55": [0.76, 8.64, 0.78], "O65": [8.74, 5.59, 4.44], "O68": [8.21, 4.88, 0.27], "O76": [2.66, 0.9, 11.04], "O85": [10.0, 4.42, 2.19], "O86": [8.71, 2.35, 1.31], "O88": [11.81, 4.66, 3.83], "Si93": [11.34, 3.56, 2.7], "Si95": [10.81, 7.95, 1.26], "Mo108": [10.44, 5.89, 4.01]}}, {"charge": "0", "unpaired_electrons": 2, "carriers": "on or beside the defect", "lowest_of_the_charges_tried_at_fermi_levels": "above 3.16 eV and below 4.67 eV", "formation_energy_in_r2scan_ev": 4.39, "bonds_of_the_added_Mo": "O at 1.85, O at 1.88, O at 1.91, O at 1.95, O at 2.39 Å", "atoms_with_most_spin": [{"atom": "Mo108", "spin": 1.5}, {"atom": "O37", "spin": 0.14, "from_the_added_atom_angstrom": 1.8, "bonds": "Mo at 1.85, Hf at 1.92 Å"}], "unpaired_electrons_tried_in_either_method": [0, 2], "starts": {"HSE06": 2, "r²SCAN": 9}, "largest_force_ev_per_angstrom": 0.022, "relaxed_positions_of_atoms_that_moved_over_0.15_angstrom": {"Hf12": [1.22, 1.36, 1.22], "O22": [7.26, 1.85, 10.74], "O24": [10.69, 7.23, 11.32], "O25": [10.96, 7.23, 2.71], "O39": [0.82, 3.31, 1.19], "O55": [0.77, 8.69, 0.75], "O65": [8.65, 5.54, 4.48], "O68": [8.24, 4.87, 0.28], "O85": [10.01, 4.4, 2.21], "O86": [8.73, 2.33, 1.31], "O88": [11.83, 4.58, 3.9], "Si93": [11.37, 3.57, 2.73], "Si95": [10.82, 7.96, 1.26], "Mo108": [10.44, 5.89, 4.02]}}, {"charge": "−1", "unpaired_electrons": 3, "carriers": "on or beside the defect", "lowest_of_the_charges_tried_at_fermi_levels": "above 4.67 eV", "formation_energy_in_r2scan_ev": 8.34, "correction_included_in_hse06_ev": 0.02, "bonds_of_the_added_Mo": "O at 1.92, O at 1.97, O at 2.01, O at 2.06, O at 2.34 Å", "atoms_with_most_spin": [{"atom": "Mo108", "spin": 2.3}, {"atom": "O37", "spin": 0.13, "from_the_added_atom_angstrom": 1.9, "bonds": "Hf at 1.87, Mo at 1.92 Å"}, {"atom": "O88", "spin": 0.12, "from_the_added_atom_angstrom": 2.0, "bonds": "Si at 1.59, Mo at 2.01 Å"}, {"atom": "O25", "spin": 0.12, "from_the_added_atom_angstrom": 2.1, "bonds": "Si at 1.61, Mo at 2.06, Hf at 2.22 Å"}], "other_minima": [{"uncorrected_energy_over_this_in_hse06_ev": 0.39, "unpaired_electrons": 1}], "unpaired_electrons_tried_in_either_method": [1, 3], "starts": {"HSE06": 2, "r²SCAN": 21}, "largest_force_ev_per_angstrom": 0.015, "relaxed_positions_of_atoms_that_moved_over_0.15_angstrom": {"Hf6": [1.75, 8.14, 2.36], "Hf12": [1.21, 1.33, 1.21], "O22": [7.28, 1.84, 10.72], "O24": [10.76, 7.3, 11.26], "O25": [11.22, 7.17, 2.58], "O35": [9.75, 5.44, 7.99], "O39": [0.82, 3.27, 1.14], "O45": [4.97, 0.93, 9.87], "O55": [0.84, 8.81, 0.69], "O65": [8.59, 5.48, 4.67], "O68": [8.24, 4.87, 0.29], "O76": [2.67, 0.88, 11.07], "O85": [10.04, 4.39, 2.17], "O86": [8.69, 2.32, 1.34], "O88": [11.95, 4.66, 3.77], "O89": [7.64, 4.22, 6.94], "Si93": [11.43, 3.6, 2.72], "Si95": [10.93, 8.0, 1.22], "Mo108": [10.37, 5.88, 3.94]}}]}